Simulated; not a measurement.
{"formula": "FeNi2Zn", "space_group": "Pmmm", "property": "optical response and colour of a metal", "method": {"name": "r²SCAN", "program": "dft", "known_error": "In our tests on 21 metals, its reflectance near 633 nm missed the measured one by 4 percentage points in the median, but by 19 to 28 in copper, TiN and AuAl₂, and in an earlier test by 38 in VN."}, "notes": ["The spectrum is that of independent particles, without local fields or spin–orbit coupling. The free electrons' damping isn't calculated, but taken as 0.1 eV. The transitions between bands are smeared by 0.1 eV, and their lifetimes, which would smooth peaks and dips, are left out.", "A reflectance is a flat surface's at normal incidence, and the colour is that of its mirror reflection in daylight. They and ε are means over polarisations. The film is free-standing and has that mean ε, and the sunlight is AM1.5G. The sphere is far smaller than the wavelength, and a value for a range is a mean over photon energy.", "These are the figures of the magnetic order that is given, and can change much with that order. The plasma energy and colour can be far off if the moments are false.", "The lowest plasmon is taken as the first energy at which ε₁ rises through zero with an ε₂ under 2, or under 5 if that zero is sharp. The strongest peak of energy loss can lie far higher. Over 8 eV ε₁ often grazes zero, so the plasmon can be many eV wide, and another zero could have counted. Its energy hasn't been tested against measurement.", "The remaining notes are on the crystal's structure and ground state.", "r²SCAN puts the magnetic metals Cr, Fe and Co too low in energy beside many of their compounds, so one that has been made can seem unstable, most of all where that element is among its competing phases.", "r²SCAN can give a metal moments that are too large, or that the real one lacks, and can choose the wrong order."], "caution": "The crystal's structure or ground state is in some doubt; see the notes after the results.", "values": {"unscreened_plasma_energy_of_free_electrons_eV": 6.62, "least_unscreened_plasma_energy_over_polarisations_eV": 5.88, "polarisation_of_plasmon_and_onset": "along b", "lowest_plasmon_eV": 11.74, "interband_onset_eV": null, "reflectance_percent": {"450 nm": 59, "550 nm": 56, "633 nm": 59, "650 nm": 60}, "permittivity_at_633_nm": {"ε1": -4.9, "ε2": 20}, "interband_ε2": {"0.5 eV": 35, "0.75 eV": 22, "1 eV": 18, "1.25 eV": 19, "1.5 eV": 20, "2 eV": 19, "3 eV": 13, "5 eV": 6.5}, "plasmonic_quality_−ε1/ε2_at_633_nm": 0.24, "colour_CIELAB": {"L*": 80, "a*": 1, "b*": -1, "C*": 2}, "sunlight_absorbed_by_an_opaque_piece_percent": 34, "daylight_through_a_10_nm_film_percent": 22, "width_of_hyperbolic_range_eV": 0.0, "absorption_of_a_small_sphere_in_water_um2_per_um3": {"400 to 700 nm": 15, "700 to 1350 nm": 5.6}, "mean_interband_ε2_from_800_to_2500_nm": 21}, "structure": {"cell": {"a": 2.594, "b": 3.338, "c": 5.298}, "sites": [["Fe", "1a", 0, 0, 0], ["Ni", "2t", 0.5, 0.5, 0.2444], ["Zn", "1c", 0, 0, 0.5]], "relaxed_in": "r²SCAN", "starting_structure": "a calculated one from the Alexandria database"}, "ground_state": {"method": "r²SCAN", "program": "dft", "energy_above_hull_meV_per_atom": 34, "magnetic_order": "ferromagnetic", "kind_of_order_is_decided_in_this_method": false}, "notes_on_the_results": {"notes": ["The free electrons' plasma energy is 6.62 eV (6.7 along a, 7.2 along b and 5.9 along c). The plasmon is given for light polarised along b, where the crystal conducts best. That polarisation's ε₁ first rises through zero at 5.56 eV, but with an ε₂ of 5.6 that is too damped to count as a plasmon. The lowest zero that is sharp, or has little loss, is the plasmon at 11.74 eV.", "Up to 8 eV, the mean ε₂ of the transitions between bands has a local peak of 7.0 at 6.1 eV. For light polarised along b, the ε₂ of the transitions between bands is already over 1 at 0.3 eV, the lowest energy that is looked at, so no onset is given. A clear window, in which it stays under 1 just above the plasmon, is looked for only where the plasmon lies under 5 eV.", "At 633 nm, depending on the polarisation, it reflects 60% along a, 61% along b and 56% along c, a contrast of 6 points by the unrounded values.", "The absorption of a small sphere of it in water has no strong, clear peak between 0.5 and 5 eV, but rises to 75 μm² per μm³ by 5 eV. The sphere's plasmon needs ε₁ near −3.5 and a small ε₂.", "From 5.57 eV to 5.91 eV, ε₁ is negative for one polarisation and positive for another. But to count as hyperbolic it has to be larger in size than ε₂ in both, and no such range is 0.05 eV wide. Within that stretch it comes nearest at 5.72 eV, where ε is −0.58 + 6.3i along a, 0.63 + 6.3i along b and −0.62 + 5.5i along c.", "The remaining notes are on the crystal's structure and ground state.", "Another structure of this formula, one from Alexandria in space group P4/mmm, lies 7 meV per atom below the crystal.", "The magnetic order is undecided, since the lowest states are too close to rank with confidence."]}, "run_times": {"this_property": ["r²SCAN single point with independent-particle optics (4 atoms, 4,560 k-points, 2,280-point k-mesh for the optics, 67 bands, k·p interpolation between the k-points, spin-polarised): 75 s on 16 vCPUs (Intel Xeon)."]}}